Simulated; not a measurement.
{"formula": "Al4SnO7", "space_group": "Pmn2_1", "property": "point defect", "of": {"defect": "Al vacancy", "site": ["Al", "4b", 0.2443, 0.6732, 0.0139]}, "method": {"name": "r²SCAN supercell at one k-point, searched from several starting structures in PBEsol, corrected for its size, and set against HSE06's band edges", "program": "VASP 6.6.1, with our DFT code for the band edges and the permittivity, and pydefect 0.10.1 for the correction"}, "notes": ["The band edges are HSE06's, by our DFT code, 4.7 eV apart. Aligned by the mean electrostatic potential, HSE06's valence-band top lies 0.50 eV below r²SCAN's, and its conduction-band bottom 0.22 eV above r²SCAN's, whose gap is 3.95 eV with the supercell's settings. These values leave out spin–orbit coupling, which narrows the ground state's gap by 0.02 eV. Unless it is said below, a deep level stays put while those edges move, so its depth changes by that edge's shift.", "Only the nearest neighbours are listed, so longer bonds may be left out.", "The remaining notes are on the crystal's structure and ground state.", "The gap in r²SCAN is typically 20 to 30% too narrow, by our tests."], "caution": "Some of these results are doubtful; see the notes after them.", "structure": {"cell": {"a": 12.64, "b": 5.177, "c": 4.966}, "sites": [["Al", "4b", 0.1207, 0.1699, 0], ["Al", "4b", 0.2443, 0.6732, 0.0139], ["Sn", "2a", 0, 0.6663, 0.3401], ["O", "2a", 0, 0.3104, 0.1005], ["O", "4b", 0.1237, 0.8375, 0.0835], ["O", "4b", 0.1479, 0.1957, 0.6646], ["O", "4b", 0.2199, 0.3643, 0.1676]], "relaxed_in": "r²SCAN", "starting_structure": "a calculated one from the Alexandria database"}, "values": {"stable_charges": null, "transition_levels": null, "formation_energy_with_fermi_level_at_valence_band_top_eV": null, "formation_energy_with_fermi_level_in_mid_gap_eV": null}, "ground_state": {"method": "r²SCAN", "program": "our DFT code", "energy_above_hull_meV_per_atom": 110, "magnetic_order": "none"}, "notes_on_the_results": {"notes": ["Charges from +3 to −3 were calculated, in a supercell of 96 atoms whose images lie 10.4 Å apart. There, at one mean-value k-point, away from Γ, VASP relaxed 54 defect structures with PBEsol, and then, with r²SCAN, the best at each charge that the defect held. A relaxation stops, often at its first step in the second functional, once it is predicted to gain under 4 meV more in the first or 8 meV in the second, and that gain is counted. One that runs out of steps may have up to 50 meV left. The size correction (after Kumagai and Oba) uses a static permittivity of 5.7 to 8.5 by axis. Of two sites it is on the one that is lowest at a charge of −3, by 0.63 eV in PBEsol. Its other charges were started only there, and on another site its levels may differ.", "The defect's levels aren't settled, since at a charge of +3 the whole cell rearranged. Started from the same rearrangement, the perfect supercell gains nothing that matters in PBEsol, so the rearrangement is the defect's own, and reaches too far for this cell.", "The study goes on without counting those runs of the defect, so none of the numbers below is settled. As the Fermi level rises through the gap, the defect's charge goes from +1 to 0, then −1, then −2, then −3. (+1/0) lies 0.53 eV above the valence-band top and 4.14 eV below the conduction-band bottom. (0/−1) lies 1.21 eV above the valence-band top and 3.46 eV below the conduction-band bottom. (−1/−2) lies 2.27 eV above the valence-band top and 2.40 eV below the conduction-band bottom. (−2/−3) lies 2.96 eV above the valence-band top and 1.71 eV below the conduction-band bottom.", "At a charge of −3, one Sn atom nearby moves 1.4 Å towards the site, and then has 3 O at 2.05 to 2.36 Å. At a charge of −2, with one unpaired electron and 69% of the atoms' spin on one Sn and one O, one Sn atom nearby moves 1.6 Å towards the site, and then has 5 O at 1.98 to 2.33 Å. At a charge of −1, one Sn atom nearby moves 1.8 Å towards the site, and then has 5 O at 1.90 to 2.22 Å. At a charge of 0, with one unpaired electron and 66% of the atoms' spin on one Sn and one O, one Sn atom nearby moves 1.8 Å towards the site, and then has 5 O at 1.90 to 2.20 Å. At a charge of +1, one Sn atom nearby moves 2.0 Å towards the site, and then has 5 O at 1.97 to 2.26 Å.", "Formation energy, not settled: 3.90 eV with the Fermi level in mid-gap (4.57 eV at the valence-band top and −2.48 eV at the conduction-band bottom), under the conditions of growth that favour the defect most, with a chemical potential, counted from the element at 0 K, of −4.07 eV for Al, in equilibrium with elemental Sn, solid Al₂O₃ from the Materials Project and solid SnO₂ from the Materials Project. Where the energy is below zero, the defect would form until it had moved the Fermi level. These energies put the crystal 110 meV per atom above its competing phases of other formulas, so it is taken as level with them, which narrows the chemical potentials' range or fixes them.", "At a charge of −1 the defect can capture an electron from the conduction-band bottom, which frees 2.40 eV. Its luminescence isn't settled, since its levels aren't, so these numbers are only for information. The atoms then move, by 5.1 amu^½ Å in mass-weighted distance, and give 1.67 eV to phonons, so the emission peaks at 0.73 eV. Of that relaxation, 0.28 eV is the correction for the cell's size, mostly for the ions' polarisation beyond it. The motion and its forces are only those within the cell. By the forces that set off that motion, the phonons' mean energy is 59 meV, and so the Huang–Rhys factor is 28. That makes the band 0.74 eV wide at half its height in the cold, and 0.82 eV at 300 K. The two states' parabolas cross 0.08 eV up, which is the classical barrier to capture without light. Any error in HSE06's gap passes into these energies.", "At a charge of +3, +2 and +1 at least one starting structure didn't settle, or rearranged the whole cell, and is left out. At a charge of −1 or above, the vacancy's holes can bond the anions around it in many ways. So further starting structures brought those anions together, or moved one towards the empty site. The most promising new structures, if any, were also relaxed in r²SCAN, and count where it finds them clearly lower. A still lower one isn't ruled out.", "These further numbers aren't settled. Another state at a charge of +3 isn't counted, since the whole cell rearranged. If it is counted, then by r²SCAN's own states, at +3, +2, +1, 0, −1, −2 and −3, the uncounted state at a charge of +3 misses being stable by 1.86 eV."], "on_the_method": {"known_error": "This sort of defect wasn't checked systematically, but donors' levels deeper than 0.1 eV were 0.4 eV from measured ones on average, and anion vacancies' 0.6 eV; formation energies were 0.5 eV off for Schottky and Frenkel pairs, nearly all in halides, and a like calculation of neutral oxygen vacancies was 0.8 eV off."}}, "run_times": {"this_property": ["Our DFT code, r²SCAN single point (24 atoms, 32 k-points): 14 s on 4 vCPUs (AMD EPYC).", "Our DFT code, HSE06 single point with band energies (24 atoms, 18 k-points, bands at 1 k-point): 74 s on 16 vCPUs (AMD EPYC).", "Our DFT code, r²SCAN single point with band energies (24 atoms, 64 k-points, bands at 4 k-points): 19 s on 4 vCPUs (AMD EPYC).", "Our DFT code, r²SCAN DFPT Γ-point phonons, permittivity and Born charges with their ground state (24 atoms, 32 k-points, further k-points of its own for the field's response): 62 s on 16 vCPUs (AMD EPYC).", "pydefect, finite-size charge corrections, 59 runs: 2 to 3 s each on 4 vCPUs, summing to 2.4 min.", "Its runs, timed or not, include those on the perfect crystal, and any on an element, but not those behind its hull of competing phases."]}}